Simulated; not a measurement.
{"formula": "CaNbF6", "space_group": "C2/m", "property": "refractive index and optical absorption", "method": {"name": "r²SCAN by independent particles, moved to HSE06's gap, without excitons, local fields, phonons or spin–orbit coupling", "program": "dft", "known_error": "We have no test on magnets, and in our tests on 54 other crystals with direct gaps over 1.2 eV, it missed the refractive index measured below the gap by 3% on average."}, "notes": ["The onsets share the error of HSE06's gap. In our one test on a magnet of a 4d or 5d metal HSE06's gap was about 2 eV wider than the measured one, and in 44 magnetic insulators of 3d metals it missed by 0.7 eV on average.", "Coordinates of k are in the reciprocal axes of the conventional cell.", "The remaining notes are on the crystal's structure and ground state.", "r²SCAN can choose the wrong magnetic order, or give one to a crystal that really has none."], "caution": "Some of these results are doubtful; see the notes after them.", "values": {"refractive_index_at_long_wavelengths": 1.42, "electronic_permittivity": 2.02, "refractive_index_at_589_nm": 1.47, "refractive_index_at_589_nm_by_polarisation": {"at 20° from a": 1.46, "along b": 1.48, "at 52° from c": 1.48}, "birefringence_at_long_wavelengths": 0.008, "birefringence_at_589_nm": 0.012, "abbe_number": null, "onset_of_direct_absorption_at_1_per_μm_eV": 2.36, "onset_above_band_gap_eV": 0.12, "onset_of_direct_absorption_at_10_per_μm_eV": 2.38, "direct_absorption_at_589_nm_per_μm": 0, "efficiency_of_an_ideal_solar_cell_0.5_μm_thick_by_direct_absorption_percent": 3.0}, "structure": {"cell": {"a": 10.017, "b": 6.092, "c": 5.872, "beta": 122.55}, "sites": [["Ca", "2a", 0, 0, 0], ["Nb", "2d", 0, 0.5, 0.5], ["F", "4i", 0.2665, 0, 0.2531], ["F", "8j", 0.0006, 0.2624, 0.7312]], "relaxed_in": "r²SCAN", "starting_structure": "a calculated one, made by putting other elements into a structure from the Materials Project or the Crystallography Open Database and relaxing it with the learned potential PET-OMat"}, "ground_state": {"method": "r²SCAN", "program": "dft", "energy_above_hull_meV_per_atom": 28, "magnetic_order": "ferromagnetic", "kind_of_order_is_decided_in_this_method": false}, "notes_on_the_results": {"notes": ["Every transition is moved up by 1.54 eV, which makes the least direct gap 2.36 eV, as in HSE06. The band gap in HSE06 is 2.24 eV, and without phonons nothing is absorbed between the two.", "The transition across r²SCAN's least direct gap, at the zone-boundary point k = (1, 0, 0), is forbidden or nearly so: its Kane energy 2|p|²/m is under 0.01 eV. No transition at that point up to 3.0 eV higher has a mean Kane energy of 1 eV. But absorption is strong just above that gap, so the transition across the least direct gap doesn't describe the edge.", "Up to 9 eV, the mean ε₂, smoothed, has peaks of 0.28 at 6.9 eV and 2.5 at 8.7 eV.", "The mean index doesn't rise from 656 nm to 486, where it is 1.45 and 1.32, so it has no Abbe number.", "Sunlight (AM1.5G) offers 9.9 mA/cm² above the band gap of 2.24 eV, of which a film 500 nm thick on a mirror, with no reflection at its front, absorbs 1.7 by direct transitions. With only the radiative loss of a perfect absorber with that gap, a film's efficiency would be 3.0%. That is as uncertain as the absorption near the edge.", "The shift exceeds the gap that it corrects, so the strength of the absorption near the edge is uncertain. Where that absorption is strong, the index is uncertain too, even at long wavelengths. In a magnet one shift for all transitions is crude, and those within an ion's own shell, which colour many such crystals, are missing.", "The remaining notes are on the crystal's structure and ground state.", "The crystal's structure is within 0.1 Å of space group R-3m.", "The crystal's relaxation began in space group Fm-3m with 8 atoms in the primitive cell, and didn't keep that symmetry.", "The magnetic order is undecided, since the lowest states are too close to rank with confidence.", "The gap depends on the order: in r²SCAN and on the same k-points, another state, with opposed spins and no net moment, has a gap that is 0.07 eV wider.", "Without a U, the gap in r²SCAN of a compound with moments on an open d shell can be several times too narrow."]}, "run_times": {"this_property": ["HSE06 single point with band energies (8 atoms, 48 k-points, bands at 6 k-points, spin-polarised): 22 s on 16 vCPUs (AMD EPYC).", "r²SCAN single point with independent-particle optics, 2 runs (8 atoms, 252 k-points, spin-polarised): 18 s (1 k-point for the optics, 22 empty bands) and 74 s (41 empty bands) on 16 vCPUs (AMD EPYC).", "Together these used 30 vCPU-minutes."]}}